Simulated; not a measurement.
{"formula": "MoFe3Pt12", "space_group": "P4/mmm", "property": "electric field gradients and quadrupole couplings", "method": {"name": "r²SCAN", "program": "dft", "known_error": "These runs use the DFT code's usual PAW data, as the ground state did."}, "notes": ["The gradients are for atoms at rest. Vzz is the tensor's principal value of largest size. A coupling is the size of eQVzz/h, for the isotope's tabulated quadrupole moment Q (Stone, IAEA, INDC(NDS)-0833, 2021). A site's number counts its element's sites in the structure's order.", "Spin–orbit coupling is left out, which can move the gradients at and beside Pt. In our tests it moved some heavy elements' by next to nothing, and Bi's in Bi₂Se₃ by over half.", "The remaining notes are on the crystal's structure and ground state.", "r²SCAN puts the magnetic metals Cr, Fe and Co too low in energy beside many of their compounds, so one that has been made can seem unstable, most of all where that element is among its competing phases.", "r²SCAN can give a metal moments that are too large, or that the real one lacks, and can choose the wrong order."], "caution": "Some of these results are doubtful; see the notes after them.", "values": {"sites": {"Mo": {"Vzz_1e21_V_per_m2": -1.52, "asymmetry": 0.17, "isotope": "95Mo", "quadrupole_coupling_size_MHz": 0.807, "highest_NQR_line_MHz": 0.241}, "Fe1": {"Vzz_1e21_V_per_m2": 0.77, "asymmetry": 0.46}, "Fe2": {"Vzz_1e21_V_per_m2": 1.58, "asymmetry": 0.54}, "Pt1": {"Vzz_1e21_V_per_m2": -3.54, "asymmetry": 0.04, "Vzz_axis": "along c"}, "Pt2": {"Vzz_1e21_V_per_m2": -4.93, "asymmetry": 0.23, "Vzz_axis": "along c"}, "Pt3": {"Vzz_1e21_V_per_m2": -5.82, "asymmetry": 0.18, "Vzz_axis": "along c"}, "Pt4": {"Vzz_1e21_V_per_m2": -5.69, "asymmetry": 0.1, "Vzz_axis": "at right angles to c"}, "Pt5": {"Vzz_1e21_V_per_m2": -6.06, "asymmetry": 0.22, "Vzz_axis": "at right angles to c"}}}, "structure": {"cell": {"a": 3.896, "c": 15.618}, "sites": [["Mo", "1a", 0, 0, 0], ["Fe", "1b", 0, 0, 0.5], ["Fe", "2g", 0, 0, 0.2562], ["Pt", "1c", 0.5, 0.5, 0], ["Pt", "1d", 0.5, 0.5, 0.5], ["Pt", "2h", 0.5, 0.5, 0.2508], ["Pt", "4i", 0, 0.5, 0.125], ["Pt", "4i", 0, 0.5, 0.3758]], "relaxed_in": "r²SCAN", "starting_structure": "a calculated one from the Alexandria database"}, "ground_state": {"method": "r²SCAN", "program": "dft", "energy_above_hull_meV_per_atom": 16, "magnetic_order": "ferrimagnetic", "kind_of_order_is_decided_in_this_method": false}, "notes_on_the_results": {"notes": ["By Löwdin's projections in the DFT code, Pt3's d orbitals hold 9.01 electrons, and dxy + dx²−y² − (dxz + dyz)/2 − dz² is +0.06, with z along the axis of Vzz; Pt4's d orbitals hold 8.95 electrons, and dxy + dx²−y² − (dxz + dyz)/2 − dz² is +0.01, with z along the axis of Vzz; Pt5's d orbitals hold 9.00 electrons, and dxy + dx²−y² − (dxz + dyz)/2 − dz² is +0.06, with z along the axis of Vzz. These counts move charge from anions to cations, so they compare only between sites with like neighbours, and to about 0.03 electron. A positive imbalance makes Vzz more positive, but uneven p orbitals, which aren't counted, often outweigh it.", "The gradient at Pt1, Pt2, Pt3, Pt4 and Pt5 is what is left of large parts that cancel.", "At Mo, Fe1 and Fe2, a coarser mesh of k-points may change the gradient by up to a quarter, or by 0.04 × 10²¹ V/m² where it is small.", "We haven't compared a gradient at Pt1, Pt2, Pt3, Pt4 and Pt5 with measurement, so the known error doesn't cover it.", "The gradients are those of the magnetic state, whose order, uneven filling of the orbitals or slight distortion can give a site a gradient or an asymmetry that the structure's symmetry forbids. Where it makes a site's atoms differ, the largest is given. Vzz runs from −5.69 to −5.11 at Pt4, from −6.06 to −3.52 at Pt5, from −1.52 to +1.34 at Mo, from +0.62 to +0.77 at Fe1 and from +1.00 to +1.58 at Fe2. An NQR line leaves out the hyperfine field of that order, which would split it.", "The remaining notes are on the crystal's structure and ground state.", "The magnetic order is undecided, since the lowest states are too close to rank with confidence."]}, "run_times": {"this_property": ["r²SCAN single point with electric field gradients (32 atoms, 252 k-points, spin-polarised): 6.8 min on 16 vCPUs (Intel Xeon).", "r²SCAN single point with electric field gradients on a coarser k-mesh as a check (32 atoms, 112 k-points, spin-polarised): 3.6 min on 16 vCPUs (Intel Xeon).", "r²SCAN single point (32 atoms, 576 k-points, spin-polarised): 19 min on 16 vCPUs (Intel Xeon).", "Together these used 7.9 vCPU-hours."]}}